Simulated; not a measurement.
{"formula": "Fe5GaAl4", "space_group": "P4/mmm", "property": "magnetic moments under pressure", "method": {"name": "r²SCAN, from cells of slightly less and more volume with the shape and atoms relaxed, at 0 K", "program": "dft", "known_error": "In our tests of r²SCAN on three strongly magnetic metals, the net moment's fall with pressure was within 12% of the measured one in two of them, but three times too small in YFe₂, and in 29 crystals whose d ln m/d ln V was 1 or more, another meta-GGA found no magnetic order in half, and typically differed by a factor of two in the rest."}, "notes": ["The remaining notes are on the crystal's structure and ground state.", "r²SCAN puts the magnetic metals Cr, Fe and Co too low in energy beside many of their compounds, so one that has been made can seem unstable, most of all where that element is among its competing phases.", "r²SCAN can give a metal moments that are too large, or that the real one lacks, and can choose the wrong order."], "caution": "The crystal's structure or ground state is in some doubt; see the notes after the results.", "structure": {"cell": {"a": 2.62, "c": 18.638}, "sites": [["Fe", "1a", 0, 0, 0], ["Fe", "2g", 0, 0, 0.1997], ["Fe", "2g", 0, 0, 0.3995], ["Ga", "1d", 0.5, 0.5, 0.5], ["Al", "2h", 0.5, 0.5, 0.0997], ["Al", "2h", 0.5, 0.5, 0.2995]], "relaxed_in": "r²SCAN", "starting_structure": "a calculated one from the Alexandria database"}, "values": {"log_moment_slope_with_log_volume": 0.85, "hydrostatic_bulk_modulus_GPa": 140}, "ground_state": {"method": "r²SCAN", "program": "dft", "energy_above_hull_meV_per_atom": 2, "magnetic_order": "antiferromagnetic"}, "notes_on_the_results": {"notes": ["With 2% less and more volume (steps of 0.02 in ln V), and the shape and atoms relaxed, in the same magnetic order, the pressure changes by +2.92 and −2.68 GPa, which is a bulk modulus of 140 GPa. Each 1% of volume changes a by 0.31% and c by 0.39%.", "The integral of the spin density's size, which is 1.37 μB per atom, changes by −1.71% when squeezed and by +1.68% when stretched, so d ln m/d ln V is 0.85.", "The remaining notes are on the crystal's structure and ground state.", "The crystal's relaxation moved far from the starting structure."]}, "run_times": {"this_property": ["r²SCAN relaxation in a fixed cell, 7 runs (20 atoms, 338 k-points, spin-polarised): from 18 s (1 step) to 52 s (3 steps) on 16 vCPUs, summing to 3.1 min."]}}